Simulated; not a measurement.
{"material": "amorphous SiO₂/largely crystalline HfO₂ with an oxide layer of 75% Zr and 25% Na", "family": "dipole layers between amorphous silica and largely crystalline hafnia", "design": {"dopant": "Zr", "codopant": "Na", "share": 25}, "added_cations_1e14_per_cm2": {"Na": 1.81, "Zr": 5.44}, "method": "Learned potentials made this structure. NEP89 quenched the two films, and PET-MAD relaxed them, and then, with every mass set to 25 u, melted the middle of the stack at 5000 K, held it at 3200 K for 4.5 ps, cooled it to 1400 K in 9 ps and then to 100 K, and relaxed it. r²SCAN at 500 eV (PAW, Γ point, dipole correction) then relaxed it for up to 12 steps, towards 0.12 eV/Å. Atoms tagged 0 stayed where the potentials put them, and those tagged 2 moved as one body. The undoped stacks' and crystalline oxides' values were calculated beforehand in the DFT code, with the same PAW files. A threshold shift is the vacuum step of a blank, which is the same stack with a layer of HfO₂, less this stack's.", "check_against_measurements": "This method missed its check: for six elements, differences between mean shifts were 0.32 V off, where 0.25 was allowed and predicting no change gives 0.44. That supports a large change's direction, and not its size. The other quantities are unchecked. No measured shift was compared for Na. No measured shift was compared for Zr.", "limits": "There is no silicon channel, gate metal or fixed charge, and the layer was put at the interface by hand. The potentials have no explicit long-range electrostatics. PET-MAD's energies favour large dipoles more than r²SCAN's do, so it probably exaggerates differences between layers. The slab's free faces can set its gap. The melt's height is fixed by an assumed volume for each oxide, which the added thickness mostly repeats.", "note": "This is one small glass. Its step scatters from glass to glass by 0.6 to 1.2 V, depending on the layer, so only the mean of many is a prediction. A state's shares are as the DFT code divides it among the atoms, and another division would give other shares.", "zero_of_the_shifts": "The blank only adds HfO₂ to HfO₂, which should shift nothing, yet its vacuum step lies 0.26 ± 0.05 V from that of the stack with no layer, for an unknown cause. So the zero of these shifts is unsure by about that much, and those from the blank were mostly more negative than the measured ones.", "threshold_shift_of_all_cells_V": {"mean": -0.462, "standard_error": 0.076, "cells": 128, "mean_from_the_stack_with_no_layer": -0.198}, "r2SCAN": {"vacuum_step_hafnia_less_silica_eV": -0.56, "slab_gap_eV": 4.07, "highest_filled_state_shares": {"O": 0.95, "Si": 0.0, "Hf": 0.05, "Na": 0.0, "Zr": 0.0}, "lowest_empty_state_shares": {"O": 0.34, "Si": 0.0, "Hf": 0.18, "Na": 0.0, "Zr": 0.47}, "threshold_shift_V": -0.174, "largest_force_left_eV_per_angstrom": 0.105, "dopants": {"Na": {"effective_coordination_number": 4.77, "oxygen_bond_angstrom": 2.474, "share_of_its_oxygens_on_Si": 0.7, "share_of_its_oxygens_on_Hf": 0.3}, "Zr": {"effective_coordination_number": 5.51, "oxygen_bond_angstrom": 2.119, "share_of_its_oxygens_on_Si": 0.29, "share_of_its_oxygens_on_Hf": 0.75}}, "Si_O_Si_bridges": 43, "oxygens_on_one_Si": 10, "O_O_bonds": 0}, "structure_from_the_learned_potentials": {"cell_angstrom": [10.5, 10.5, 29.0], "elements": "O O Si O O O O O O O Si O O O Si Si O O Si Si O O Si Si O O Si O Si Si O Si Si Si Si Si O Si Si O Si O Si O O O O O Si O O O O O O Si O O O O O O O Si O O Si O O O O O O Hf Hf Hf O O O Hf O O O O O Hf O O O Hf Hf Hf O O O Hf O O O O O Hf O O O O O O O Hf O O O O Hf O Hf O O Hf Hf O O O Hf O O O O O Hf O Hf Hf Hf Hf O Hf O O O Hf O Hf Na O O O O O O O O O O Zr O O Na Zr Zr Zr O Zr Zr", "tags": "101000101101001011110110100000111000111111111010111100001000001000010111221122212111221111121222212112122121221211111212211122222221111211122221111111111111111111111", "positions_angstrom": [[8.446, 8.68, 10.084], [10.096, 2.97, 6.113], [1.069, 9.636, 14.385], [10.276, 7.886, 8.236], [8.275, 9.634, 7.593], [0.673, 5.413, 7.355], [8.482, 5.516, 10.132], [6.567, 9.819, 5.448], [0.57, 5.938, 9.69], [1.359, 9.796, 12.722], [7.968, 6.648, 6.462], [10.086, 8.96, 14.568], [10.433, 0.871, 7.658], [6.603, 4.826, 8.454], [9.222, 7.659, 14.093], [10.237, 1.318, 6.103], [5.662, 2.008, 12.295], [10.193, 3.196, 13.563], [8.593, 9.062, 11.653], [3.212, 4.634, 11.744], [8.426, 7.992, 5.606], [3.722, 0.994, 10.831], [5.948, 3.581, 12.251], [3.906, 7.888, 8.012], [3.274, 6.162, 11.158], [9.047, 0.356, 5.479], [1.273, 0.52, 8.489], [5.052, 3.951, 6.633], [8.095, 9.594, 5.98], [8.754, 8.41, 8.545], [6.472, 3.91, 10.778], [4.575, 7.195, 10.905], [3.271, 2.188, 9.819], [2.573, 0.771, 5.949], [4.541, 2.48, 7.083], [5.128, 10.182, 6.113], [0.934, 0.654, 15.038], [0.581, 3.236, 12.254], [0.646, 0.162, 11.504], [7.654, 7.625, 14.549], [6.89, 5.233, 9.967], [4.872, 7.79, 12.363], [4.29, 1.144, 12.371], [3.174, 3.618, 10.528], [1.798, 4.366, 12.52], [2.347, 10.496, 7.384], [9.31, 7.778, 12.43], [4.578, 6.407, 7.863], [9.862, 4.742, 9.788], [10.228, 3.888, 11.064], [5.952, 6.446, 10.461], [7.234, 9.368, 12.426], [7.896, 7.128, 8.031], [5.435, 1.147, 6.795], [3.135, 2.264, 6.287], [9.962, 4.317, 7.075], [9.565, 10.362, 11.674], [4.354, 2.448, 8.69], [2.32, 7.533, 7.773], [6.473, 6.124, 6.105], [8.878, 5.3, 6.352], [1.109, 0.936, 5.268], [4.125, 8.172, 9.634], [0.96, 6.769, 8.249], [9.624, 3.639, 8.522], [4.681, 8.892, 6.998], [5.628, 5.337, 7.256], [1.876, 1.914, 9.063], [3.78, 10.468, 5.189], [2.177, 8.67, 15.092], [4.64, 10.341, 13.232], [1.017, 10.21, 9.924], [5.816, 5.712, 21.8], [7.07, 2.21, 23.382], [0.004, 5.591, 19.652], [1.216, 1.534, 19.735], [8.539, 5.714, 21.987], [5.816, 2.21, 21.799], [5.778, 0.461, 23.756], [7.018, 7.773, 16.589], [5.777, 7.467, 23.756], [4.447, 0.437, 20.065], [3.759, 6.088, 18.038], [5.322, 3.973, 17.978], [0.524, 3.962, 23.748], [9.655, 7.462, 22.274], [4.16, 8.984, 18.061], [7.014, 9.142, 18.158], [9.871, 3.99, 16.13], [7.284, 0.511, 17.09], [2.77, 1.955, 15.069], [7.073, 9.209, 23.382], [2.968, 2.278, 18.734], [3.291, 2.213, 21.996], [5.819, 9.207, 21.798], [9.653, 3.962, 22.274], [0.524, 0.462, 23.749], [1.557, 10.404, 18.648], [8.54, 9.211, 21.988], [9.722, 3.872, 20.268], [9.086, 7.701, 16.961], [4.403, 7.465, 22.286], [4.571, 4.439, 12.615], [8.22, 7.46, 23.804], [2.965, 3.962, 23.808], [9.941, 7.559, 19.917], [5.777, 3.964, 23.757], [9.204, 5.434, 18.155], [8.218, 3.962, 23.8], [1.816, 9.211, 23.381], [1.148, 7.737, 17.531], [0.523, 7.462, 23.749], [1.57, 2.778, 16.438], [2.171, 5.813, 16.024], [5.606, 9.318, 19.608], [6.612, 6.365, 18.17], [5.457, 2.388, 19.468], [0.567, 5.706, 21.792], [7.097, 3.618, 19.723], [1.817, 5.71, 23.38], [7.072, 5.712, 23.381], [7.331, 4.919, 15.825], [9.33, 0.067, 17.356], [4.363, 3.995, 20.246], [9.654, 0.463, 22.276], [3.288, 9.215, 21.996], [2.964, 0.463, 23.811], [3.289, 5.714, 21.994], [0.563, 2.21, 21.794], [8.22, 0.461, 23.803], [4.405, 0.463, 22.287], [9.87, 0.586, 20.203], [3.134, 7.552, 16.568], [3.492, 0.368, 17.905], [8.63, 2.156, 19.619], [4.405, 3.964, 22.284], [4.838, 7.546, 20.179], [7.45, 4.485, 17.714], [5.421, 1.192, 17.709], [0.566, 9.207, 21.794], [8.537, 2.211, 21.987], [1.818, 2.212, 23.38], [2.963, 7.462, 23.809], [5.15, 5.69, 19.422], [0.898, 6.66, 12.012], [0.006, 2.313, 18.48], [1.298, 4.993, 18.348], [3.495, 0.439, 15.992], [9.971, 6.298, 14.572], [7.02, 4.05, 13.32], [8.091, 2.462, 17.661], [8.384, 1.815, 15.335], [3.885, 3.499, 15.691], [6.687, 9.71, 15.681], [7.072, 0.857, 19.572], [10.193, 1.888, 16.478], [5.053, 7.52, 15.628], [3.173, 1.999, 13.148], [5.286, 5.142, 14.799], [8.509, 3.667, 14.605], [5.838, 8.878, 13.768], [10.195, 8.842, 18.292], [0.948, 1.738, 11.729], [3.047, 4.167, 17.362], [0.115, 5.914, 16.52]]}, "structure_after_r2SCAN": {"cell_angstrom": [10.5, 10.5, 29.0], "elements": "O O Si O O O O O O O Si O O O Si Si O O Si Si O O Si Si O O Si O Si Si O Si Si Si Si Si O Si Si O Si O Si O O O O O Si O O O O O O Si O O O O O O O Si O O Si O O O O O O Hf Hf Hf O O O Hf O O O O O Hf O O O Hf Hf Hf O O O Hf O O O O O Hf O O O O O O O Hf O O O O Hf O Hf O O Hf Hf O O O Hf O O O O O Hf O Hf Hf Hf Hf O Hf O O O Hf O Hf Na O O O O O O O O O O Zr O O Na Zr Zr Zr O Zr Zr", "tags": "101000101101001011110110100000111000111111111010111100001000001000010111221122212111221111121222212112122121221211111212211122222221111211122221111111111111111111111", "positions_angstrom": [[8.456, 8.745, 10.064], [10.096, 2.97, 6.113], [1.128, 9.843, 14.345], [10.276, 7.886, 8.236], [8.275, 9.634, 7.593], [0.673, 5.413, 7.355], [8.502, 5.565, 10.1], [6.567, 9.819, 5.448], [0.586, 5.944, 9.686], [1.397, 9.932, 12.685], [7.968, 6.648, 6.462], [10.148, 9.163, 14.52], [10.433, 0.871, 7.658], [6.603, 4.826, 8.454], [9.285, 7.866, 14.048], [10.237, 1.318, 6.103], [5.684, 2.057, 12.274], [10.318, 3.289, 13.588], [8.604, 9.205, 11.611], [3.243, 4.701, 11.676], [8.426, 7.992, 5.606], [3.714, 1.046, 10.806], [5.981, 3.626, 12.228], [3.906, 7.888, 8.012], [3.31, 6.235, 11.121], [9.047, 0.356, 5.479], [1.273, 0.52, 8.489], [5.052, 3.951, 6.633], [8.095, 9.594, 5.98], [8.754, 8.41, 8.545], [6.537, 3.937, 10.765], [4.619, 7.255, 10.891], [3.246, 2.23, 9.798], [2.573, 0.771, 5.949], [4.541, 2.48, 7.083], [5.128, 10.182, 6.113], [1.0, 0.866, 14.971], [0.632, 3.314, 12.232], [0.664, 0.258, 11.471], [7.723, 7.835, 14.504], [6.914, 5.266, 9.952], [4.937, 7.858, 12.337], [4.295, 1.22, 12.334], [3.152, 3.688, 10.453], [1.834, 4.461, 12.464], [2.347, 10.496, 7.384], [9.35, 7.946, 12.391], [4.578, 6.407, 7.863], [9.87, 4.76, 9.781], [10.2, 3.944, 11.09], [5.981, 6.484, 10.433], [7.238, 9.52, 12.359], [7.896, 7.128, 8.031], [5.435, 1.147, 6.795], [3.135, 2.264, 6.287], [9.962, 4.317, 7.075], [9.576, 10.504, 11.616], [4.354, 2.448, 8.69], [2.32, 7.533, 7.773], [6.473, 6.124, 6.105], [8.878, 5.3, 6.352], [1.109, 0.936, 5.268], [4.154, 8.216, 9.614], [0.96, 6.769, 8.249], [9.624, 3.639, 8.522], [4.681, 8.892, 6.998], [5.628, 5.337, 7.256], [1.862, 1.94, 9.024], [3.78, 10.468, 5.189], [2.25, 8.913, 15.057], [4.602, 10.408, 13.184], [1.044, 10.231, 9.92], [5.904, 6.014, 21.7], [7.159, 2.512, 23.281], [0.089, 5.878, 19.558], [1.296, 1.817, 19.647], [8.627, 6.016, 21.887], [5.905, 2.513, 21.699], [5.867, 0.764, 23.656], [7.12, 8.034, 16.54], [5.865, 7.769, 23.656], [4.521, 0.724, 19.972], [3.848, 6.346, 17.949], [5.411, 4.233, 17.878], [0.612, 4.265, 23.648], [9.744, 7.765, 22.174], [4.226, 9.264, 17.957], [7.096, 9.424, 18.082], [9.932, 4.251, 16.067], [7.357, 0.782, 16.978], [2.798, 2.229, 14.991], [7.161, 9.511, 23.281], [3.052, 2.553, 18.647], [3.38, 2.516, 21.896], [5.908, 9.51, 21.698], [9.742, 4.265, 22.173], [0.613, 0.764, 23.649], [1.631, 10.691, 18.55], [8.629, 9.514, 21.888], [9.818, 4.162, 20.17], [9.186, 7.966, 16.877], [4.491, 7.768, 22.186], [4.604, 4.496, 12.535], [8.309, 7.763, 23.704], [3.054, 4.265, 23.708], [10.01, 7.851, 19.821], [5.866, 4.267, 23.656], [9.282, 5.711, 18.074], [8.306, 4.265, 23.7], [1.904, 9.514, 23.281], [1.247, 7.997, 17.492], [0.612, 7.765, 23.649], [1.625, 3.03, 16.386], [2.233, 6.078, 15.947], [5.686, 9.618, 19.52], [6.697, 6.632, 18.074], [5.538, 2.668, 19.382], [0.655, 6.009, 21.692], [7.187, 3.909, 19.619], [1.905, 6.012, 23.28], [7.161, 6.015, 23.281], [7.416, 5.183, 15.728], [9.402, 0.341, 17.281], [4.448, 4.296, 20.142], [9.742, 0.766, 22.175], [3.377, 9.517, 21.896], [3.053, 0.765, 23.711], [3.378, 6.016, 21.894], [0.652, 2.513, 21.694], [8.308, 0.763, 23.703], [4.493, 0.766, 22.187], [9.958, 0.873, 20.111], [3.21, 7.797, 16.523], [3.57, 0.647, 17.806], [8.71, 2.443, 19.53], [4.494, 4.267, 22.184], [4.924, 7.838, 20.078], [7.521, 4.749, 17.611], [5.508, 1.444, 17.63], [0.654, 9.51, 21.694], [8.625, 2.514, 21.887], [1.906, 2.514, 23.28], [3.052, 7.765, 23.709], [5.244, 5.985, 19.346], [0.93, 6.759, 12.032], [0.083, 2.587, 18.402], [1.377, 5.255, 18.26], [3.588, 0.753, 15.897], [10.038, 6.497, 14.488], [7.029, 4.136, 13.299], [8.176, 2.733, 17.573], [8.442, 2.073, 15.263], [3.922, 3.774, 15.589], [6.766, 9.956, 15.597], [7.149, 1.15, 19.496], [10.264, 2.146, 16.409], [5.142, 7.763, 15.541], [3.204, 2.142, 13.069], [5.354, 5.382, 14.68], [8.594, 3.904, 14.528], [5.87, 9.015, 13.742], [10.307, 9.133, 18.228], [0.986, 1.835, 11.657], [3.128, 4.424, 17.292], [0.185, 6.166, 16.453]]}, "run_times": ["melt and quench of 2 cells with the learned potential PET-MAD, 64 runs (165 atoms): 2,110 to 6,546 s each on 4 vCPUs (AMD EPYC, Intel Xeon).", "r²SCAN relaxation, 128 runs (165 atoms): 109 to 1,124 s each on 16 vCPUs (AMD EPYC, Intel Xeon).", "HSE06 single point, 4 runs (165 atoms): 453 to 757 s each on 16 vCPUs (AMD EPYC)."]}